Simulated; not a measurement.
{"formula": "Sr2GeO4", "space_group": "Pna2_1", "property": "point defect", "of": {"defect": "O vacancy", "site": ["O", "4a", 0.2478, 0.5074, 0.3624]}, "method": {"name": "DD-RSH-CAM supercell at one k-point, with the atoms held where r²SCAN left them after a search in PBEsol, and corrected for its size", "program": "VASP 6.6.1, with our DFT code for the band gap and the permittivities, and pydefect 0.10.1 for the correction", "known_error": "Seven anion vacancies' levels were 0.2 eV from measured ones on average."}, "notes": ["In our tests on nine oxides of Zn, Cd or main-group metals, DD-RSH-CAM's gap was always wider than the measured one, by 0.7 eV on average. So this gap may be too wide, and levels may lie nearer one edge or both than is given.", "The remaining notes are on the crystal's structure and ground state.", "The gap in r²SCAN is typically 20 to 30% too narrow, by our tests."], "caution": "Some of these results are doubtful; see the notes after them.", "values": {"host_band_gap_eV": 7.38, "stable_charges": [2, 0], "further_charges_may_be_stable": true, "transition_levels": [{"charges": "+2/0", "above_valence_band_eV": 4.53, "below_conduction_band_eV": 2.86}]}, "structure": {"cell": {"a": 14.306, "b": 5.877, "c": 9.936}, "sites": [["Sr", "4a", 0.0442, 0.2237, 0], ["Sr", "4a", 0.1209, 0.203, 0.3672], ["Sr", "4a", 0.1286, 0.728, 0.7721], ["Sr", "4a", 0.2035, 0.7088, 0.142], ["Ge", "4a", 0.0207, 0.2723, 0.6536], ["Ge", "4a", 0.2355, 0.7188, 0.486], ["O", "4a", 0.005, 0.0458, 0.7651], ["O", "4a", 0.0301, 0.4782, 0.2221], ["O", "4a", 0.0433, 0.7865, 0.0051], ["O", "4a", 0.1232, 0.82, 0.5186], ["O", "4a", 0.1364, 0.3313, 0.6134], ["O", "4a", 0.2025, 0.1444, 0.135], ["O", "4a", 0.2038, 0.4652, 0.9305], ["O", "4a", 0.2478, 0.5074, 0.3624]], "relaxed_in": "r²SCAN", "starting_structure": "a calculated one from the Materials Project"}, "ground_state": {"method": "r²SCAN", "program": "our DFT code", "energy_above_hull_meV_per_atom": 0, "magnetic_order": "none"}, "notes_on_the_results": {"notes": ["Charges from +2 to 0 were calculated, in a supercell of 112 atoms whose images lie 11.5 Å apart. There, at one mean-value k-point, away from Γ, VASP relaxed eight defect structures with PBEsol, and then, with r²SCAN, the best at each charge that the defect held. A relaxation stops, often at its first step in the second functional, once it is predicted to gain under 4 meV more in the first or 8 meV in the second, and that gain is counted. One that runs out of steps may have up to 50 meV left. The size correction (after Kumagai and Oba) uses a static permittivity of 12.1 to 13.5 by axis. Of three sites it is on the one that is lowest at a charge of +2, by 0.49 and 1.15 eV in PBEsol. Its other charges were started only there, and on another site its levels may differ. Of the eight sites that O has, only three were calculated.", "VASP then ran DD-RSH-CAM on three of the defect's structures and on the perfect cell, with the atoms held. Those are the states that were stable in r²SCAN or might become so, and the hybrid hasn't tested any other charge. The valence-band top is the perfect cell's highest level, moved by r²SCAN's step from its k-point to the true top, and the gap of 7.4 eV is DD-RSH-CAM's by our DFT code. DD-RSH-CAM's share of exact exchange falls from 100% at short range to 31% at long range, which is the inverse of the crystal's electronic permittivity, and is half way between at 0.3 Å.", "As the Fermi level rises through the gap, the defect's charge goes from +2 to 0. (+2/0) lies 4.53 eV above the valence-band top and 2.86 eV below the conduction-band bottom. It takes more than one electron at once (negative U), and there the charge +1 lies 0.75 eV higher. No negative state was found to be stable in the gap.", "Counting from the valence-band top, the study from r²SCAN's energies, in HSE06's gap of 5.5 eV, has (+2/0) at 2.92 eV. That puts (+2/0) 2.55 eV below HSE06's conduction-band bottom.", "At a charge of +2, one O atom nearby moves 2.9 Å, into the empty site (so that the vacancy is then on that atom's site), and then has 1 Ge at 1.74 Å and 2 Sr at 2.54 to 2.62 Å. At a charge of 0, its nearest Ge (at first 1.76 Å away) moves about 0.2 Å inwards.", "At a charge of 0, DD-RSH-CAM leaves a force of 1.5 eV/Å, net of any in the perfect cell, on an atom, so that state might gain up to some tenths of an eV by relaxing.", "No run was made at a negative charge, since the search stops where PBEsol shows no level of the defect's own for more electrons, so such a state isn't ruled out.", "At a charge of +2 the vacancy has moved from the site that is named to a neighbouring one, which may be of another kind. Only the nearest neighbours are listed, so longer bonds may be left out."]}, "run_times": {"this_property": ["Our DFT code, r²SCAN DFPT permittivity and Born charges with their ground state (56 atoms, 12 k-points, further k-points of its own for the field's response): 85 s on 16 vCPUs (AMD EPYC).", "Our DFT code, RPA@r²SCAN dielectric matrix at one q-point with its ground state (56 atoms, 2 k-points, 3,485 empty bands, 100 eV screening cutoff): 8.3 min on 16 vCPUs (AMD EPYC).", "Our DFT code, DD-RSH-CAM single point (56 atoms, 8 k-points): 4.7 min on 32 vCPUs (AMD EPYC).", "Our DFT code, r²SCAN single point (56 atoms, 12 k-points): 36 s on 4 vCPUs (AMD EPYC).", "Our DFT code, HSE06 single point (56 atoms, 8 k-points): 2.8 min on 32 vCPUs (AMD EPYC).", "Our DFT code, r²SCAN single point with band energies (56 atoms, 30 k-points, bands at 4 k-points): 22 s on 16 vCPUs (AMD EPYC).", "Our DFT code, r²SCAN DFPT Γ-point phonons, permittivity and Born charges with their ground state (56 atoms, 12 k-points, further k-points of its own for the field's response): 6.8 min on 16 vCPUs (AMD EPYC).", "pydefect, finite-size charge corrections, 10 runs: 2 to 4 s each on 4 vCPUs, summing to 28 s.", "Its runs, timed or not, include those on the perfect crystal, and the semilocal search for the defect's structures."]}}